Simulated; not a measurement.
{"material": "P6/mmm ThIr₅(0001) on Pm-3m NbRh₃(111)", "family": "joints between two conductors", "design": {"substrate": "NbRh3", "film": "ThIr5", "fit": 1}, "method": "One abrupt interface between two stoichiometric slabs in vacuum, at 0 K, with the film strained to the substrate. Indices are on the axes of each space group's standard setting. Each crystal was relaxed beforehand in r²SCAN+rVV10 in VASP. The learned potential PET-MAD ranked its faces and endings, and with D3 chose the arrangement, and but for magnetic metals and some other magnets set the film's thinning and inner displacements and each slab's far face, which DFT holds as they are. r²SCAN+rVV10 in our DFT code (PAW, 480 eV, dipole correction) relaxed up to 6 Å on each side of the interface, and the same atoms of each slab alone, for up to three pairs of endings. The values are those of the pair with the highest work of separation less the cost of its two cuts, which is the potential's less what the bare slabs gain in DFT.", "check_against_measurements": {"summary": "The works were compared with published values for 30 pairs. The 6 pairs of solid elements, whose values rest on estimated surface energies, were 0.27 J/m² off (root mean square), but the 24 of a metal on a carbide, nitride or boride, mostly measured as liquid drops and then raised by 28% (the median by which the solid metals' calculated surface energies exceed their liquids' measured surface tensions), were 1.3 J/m² too high on average, and their differences hardly beat predicting none (1.15 against 1.26 J/m²). The work functions of 41 faces, nearly all of elements, were 0.31 eV off, and 0.11 eV too low on average. Works between other compounds, and the distance, are unchecked. About a fifth of the library was added after this comparison: most of its magnets, ordered alloys and semimetals, every crystal of over 24 atoms, and those with Pr, Nd or a noble gas.", "properties": {"work of separation": {"bar": "missed, with an error in a change of 1.18 J/m², against a bar of 0.45 and 1.44 for predicting no change", "least_change_taken_as_resolved": "1.45 J/m²"}, "contact potential": {"bar": "missed, with an error in a change of 0.41 eV, against a bar of 0.30 and 0.82 for predicting no change", "least_change_taken_as_resolved": "0.45 eV"}}}, "warnings": ["Nothing tests how far the two crystals would react in time, or whether this interface could be grown. Other faces, endings or oxygen contents can give very different values."], "caution": "Some of these results are doubtful; see the notes after them.", "substrate": {"formula": "NbRh3", "space_group": "Pm-3m", "lattice_lengths_A": [3.86, 3.86, 3.86], "face": "(111)", "cells_in_the_ending": 1, "outer_planes_before_relaxing": "NbRh₃, NbRh₃ at 2.2 Å", "on_the_relaxed_bare_face": "each element's outermost atom lies at a depth of 0.0 Å for Rh and 0.1 Å for Nb", "bare_work_function_eV": 5.07}, "film": {"formula": "ThIr5", "space_group": "P6/mmm", "lattice_lengths_A": [5.281, 5.281, 4.333], "face": "(0001)", "cells_in_the_ending": 1, "outer_planes_before_relaxing": "Ir₃, ThIr₂ at 2.2 Å", "on_the_relaxed_bare_face": "each element's outermost atom lies at a depth of 0.0 Å for Ir and 1.7 Å for Th", "note": "The lattice lengths are the unstrained crystal's, and the bare levels the strained film's.", "bare_work_function_eV": 5.28}, "fit": "1 cell of ThIr₅(0001) on 1 of NbRh₃(111), with [2-1-10] along [10-1], in 25.8 Å² and 42 atoms; the film is strained by +3.4% and +3.4% in the plane and −2.0% along its normal", "values": {"work_of_separation_J_per_m2": 5.4, "shortest_distance_across_A": 2.61, "contact_potential_eV": 0.22}, "standard_errors": {}, "definitions": {"work_of_separation_J_per_m2": "The energy to part the interface into two relaxed slabs, with the film still strained.", "shortest_distance_across_A": "The shortest distance between an atom of the substrate and one of the film.", "contact_potential_eV": "The film's work function less the substrate's, on the bare faces that join."}, "search": ["the learned potential PET-MAD, with D3's dispersion, relaxed 32 placings of 2 pairs of endings, and has a work of separation of 5.57 J/m² for this one", "NbRh₃ ends, before relaxing and in one cell of its face, in NbRh₃, NbRh₃ at 2.2 Å", "ThIr₅ ends, before relaxing and in one cell of its face, in Ir₃, ThIr₂ at 2.2 Å"], "other_endings": ["in the same DFT with ThIr₅ ending in ThIr₂, Ir₃ at 2.2 Å, which ranks 0.52 J/m² behind: contact potential −0.47 eV and work of separation 4.92 J/m², with a bare work function of 4.59 eV for ThIr₅ and Ir–Nb nearest across (its joined cell's furthest atom, of Th, moved 0.59 Å; less sure, for a slab that may have changed form)"], "bonding": "shortest distance across 2.61 Å (Ir–Rh, the film's atom first); contacts within 1.17 times their covalent radii and 0.7 Å of both atoms' shortest: Ir–Rh 27.1 per nm² at 2.61–2.74 Å, Ir–Nb 7.8 per nm² at 2.68–2.70 Å", "structure": {"cell_A": [[5.458, 0.0, 0.0], [-2.729, 4.727, 0.0], [0.0, 0.0, 38.4]], "symbols": "Nb Rh Rh Rh Nb Rh Rh Rh Nb Rh Rh Rh Nb Rh Rh Rh Nb Rh Rh Rh Nb Rh Rh Rh Th Ir Ir Ir Ir Ir Th Ir Ir Ir Ir Ir Th Ir Ir Ir Ir Ir", "substrate_atoms": 24, "positions_from_the_learned_potential_A": [[2.73, 1.58, 7.42], [-1.35, 3.93, 7.32], [0.0, 1.6, 7.32], [1.34, 3.93, 7.32], [-0.01, 3.15, 9.42], [4.09, 0.79, 9.53], [2.73, 3.16, 9.53], [1.36, 0.79, 9.53], [0.0, 0.0, 11.75], [1.36, 2.36, 11.75], [2.73, -0.0, 11.75], [-1.36, 2.36, 11.75], [2.73, 1.58, 13.93], [-1.36, 3.94, 13.95], [0.0, 1.57, 13.96], [1.37, 3.94, 13.96], [-0.01, 3.16, 16.21], [4.09, 0.78, 16.17], [2.72, 3.16, 16.16], [1.36, 0.79, 16.16], [5.42, 0.04, 18.45], [1.4, 2.34, 18.33], [2.75, 0.02, 18.37], [4.09, 2.33, 18.36], [4.11, 0.78, 30.6], [-1.4, 3.44, 31.08], [1.33, 2.85, 31.08], [1.43, 0.79, 29.14], [-0.07, 3.06, 28.83], [2.66, 3.25, 28.82], [4.12, 0.77, 26.5], [-1.36, 4.14, 26.86], [1.37, 2.15, 26.86], [1.49, 0.8, 24.53], [-0.08, 3.04, 24.88], [2.65, 3.28, 24.75], [4.14, 0.76, 22.48], [-1.22, 3.76, 22.61], [1.19, 2.52, 22.6], [1.39, 0.8, 20.61], [-0.02, 3.16, 20.4], [2.72, 3.16, 20.54]], "relaxed_positions_A": [[2.73, 1.58, 7.42], [-1.35, 3.93, 7.32], [0.0, 1.6, 7.32], [1.34, 3.93, 7.32], [-0.01, 3.15, 9.42], [4.09, 0.79, 9.53], [2.73, 3.16, 9.53], [1.36, 0.79, 9.53], [0.0, 0.0, 11.75], [1.36, 2.36, 11.75], [2.73, 0.0, 11.75], [-1.36, 2.36, 11.75], [2.73, 1.57, 13.95], [-1.36, 3.94, 13.97], [-0.0, 1.58, 13.96], [1.37, 3.94, 13.96], [-0.01, 3.16, 16.21], [4.09, 0.79, 16.17], [2.71, 3.16, 16.19], [1.35, 0.8, 16.19], [5.42, 0.03, 18.45], [1.41, 2.34, 18.39], [2.75, 0.0, 18.37], [4.11, 2.34, 18.36], [4.15, 0.78, 30.62], [-1.37, 3.44, 31.09], [1.36, 2.85, 31.1], [1.46, 0.79, 29.15], [-0.04, 3.06, 28.84], [2.69, 3.25, 28.84], [4.15, 0.77, 26.51], [-1.32, 4.14, 26.88], [1.4, 2.15, 26.88], [1.38, 0.79, 24.57], [0.02, 3.14, 24.89], [2.75, 3.14, 24.77], [4.19, 0.76, 22.42], [-1.15, 3.77, 22.66], [1.23, 2.52, 22.64], [1.39, 0.78, 20.62], [-0.0, 3.16, 20.45], [2.76, 3.14, 20.58]], "largest_force_eV_per_A": 0.058}, "notes_on_the_results": {"warnings": ["In the joined cell, through much of the slab of ThIr₅, some distances between neighbours have changed by about 0.4 Å beyond any strain, so it may no longer have the structure that is named."]}, "run_times": ["structure search with the learned potential PET-MAD and D3 (42 atoms): 146 s on 16 vCPUs (AMD EPYC).", "r²SCAN+rVV10 relaxation of a slab in our DFT code, 5 runs (18 to 42 atoms): 38 to 359 s each on 16 vCPUs (Intel Xeon).", "r²SCAN+rVV10 single point of a slab in our DFT code, 5 runs (18 to 42 atoms): 39 to 197 s each on 16 vCPUs (AMD EPYC, Intel Xeon)."]}